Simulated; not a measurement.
{"formula": "CsAg5Te3", "space_group": "P4_2/mnm", "property": "relaxed structure and ground state", "method": {"name": "r²SCANh", "program": "dft", "in_general": "The crystal is relaxed with density functional theory in a plane-wave PAW code, using r²SCANh, a hybrid of r²SCAN with a tenth of exact exchange, with spin. DFT starts from a learned potential's guess (PET-MAD or PET-OMat) where that lies near the starting structure, and from the starting structure too where the guess goes far. A few collinear magnetic orders are tried wherever a moment survives, and the relaxation keeps the starting symmetry unless such an order lowers it. All this is at 0 K, for perfectly ordered crystals, without zero-point energy, spin–orbit coupling, a Hubbard U or long-range dispersion forces. Here r²SCAN relaxes each crystal first and searches its magnetic orders. r²SCANh then relaxes it again on a coarser k-mesh, and its energy is corrected to the usual mesh by the change that r²SCAN shows between the two. That leaves an error of about 2 meV per atom in an insulator, and up to 20 in a metal. Where both functionals give a crystal no moments and a gap of over 0.15 eV, and r²SCAN shows that the coarser mesh displaces its structure, that is corrected in the same way.", "caveats": ["Spin–orbit coupling, which is left out, may narrow this gap. In our tests on 257 tellurides, pooled over methods from PBE and r²SCAN to hybrids and G₀W₀, it took 0.2 eV off the gap in the median, and up to 0.6."]}, "structure": {"cell": {"a": 14.813, "c": 4.61}, "sites": [["Cs", "4f", 0.1116, 0.1116, 0], ["Ag", "4g", 0.18, 0.82, 0], ["Ag", "8i", 0.0164, 0.3964, 0], ["Ag", "8i", 0.2117, 0.417, 0], ["Te", "4f", 0.3977, 0.3977, 0], ["Te", "8i", 0.1723, 0.6146, 0]], "relaxed_in": "r²SCANh", "starting_structure": "a measured one from the Crystallography Open Database", "before_relaxation": {"space_group": "P4_2/mnm", "cell": {"a": 14.672, "c": 4.601}, "sites": [["Cs", "4f", 0.1133, 0.1133, 0], ["Ag", "4g", 0.1762, 0.8238, 0], ["Ag", "8i", 0.0177, 0.3955, 0], ["Ag", "8i", 0.2142, 0.4184, 0], ["Te", "4f", 0.4003, 0.4003, 0], ["Te", "8i", 0.1721, 0.6154, 0]]}}, "values": {"volume_Å3_per_atom": 28.1, "density_g_per_cm3": 6.93, "formation_energy_eV_per_atom": -0.414, "band_gap_eV": 0.75, "least_direct_gap_eV": 0.75, "magnetic_order": "none"}, "measured": ["Measured at an unlisted temperature: a = 14.672 Å and c = 4.601 Å (Li et al., Journal of Alloys and Compounds, 1995; COD 1509919). The relaxed volume is 2.1% larger. In the measured cell, the relaxed fractional coordinates put every atom within 0.08 Å of its measured place."], "notes_on_the_results": {"notes": ["Relaxed CsAg₅Te₃: space group P4_2/mnm, 36 atoms in the primitive cell, 28.10 Å³ per atom, 6.93 g/cm³", "Neighbours: Cs has 8 Te (4 at 3.92 and 4 at 3.95 Å) [CsTe₈ cube]. Ag1 has 4 Te (2 at 2.82 and 2 at 3.04 Å) and 4 Ag at 3.16 Å [AgTe₄ tetrahedron, angles 94 to 113°]. Ag2 has 3 Te (1 at 2.80 and 2 at 2.91 Å) and 8 Ag at 2.91 to 3.18 Å. Ag3 has 4 Te (1 at 2.77, 1 at 2.99 and 2 at 3.02 Å) and 5 Ag (1 at 2.91, 2 at 3.16 and 2 at 3.17 Å) [AgTe₄ tetrahedron, angles 99 to 115°]. Te1 has 4 Ag (2 at 2.77 and 2 at 2.82 Å) and 4 Cs at 3.92 Å [TeAg₄Cs₄ square antiprism]. Te2 has 7 Ag at 2.80 to 3.04 Å and 2 Cs at 3.95 Å.", "Formation energy: −0.414 eV per atom, from bcc Cs (space group Im-3m), fcc Ag (space group Fm-3m) and trigonal Te (space group P3_121).", "Magnetism: no moments. No lower state with moments came from a search in r²SCAN, or from a start with high spins in r²SCANh.", "r²SCAN had relaxed the crystal to 27.97 Å³ per atom.", "Band gap (r²SCANh): 0.75 eV, direct, at Γ. Spin–orbit coupling, which is left out, may narrow this gap. In our tests on 257 tellurides, pooled over methods from PBE and r²SCAN to hybrids and G₀W₀, it took 0.2 eV off the gap in the median, and up to 0.6. On this structure r²SCAN's gap is 0.30 eV, and direct."]}, "run_times": {"this_calculation": ["The learned potential PET-MAD, first guess at the structure, which DFT may not use (36 atoms): 12 s on 4 vCPUs (AMD EPYC).", "r²SCAN single point, 5 runs (36 atoms): from 14 s (3 k-points) to 56 s (12 k-points, spin-polarised) on 4 vCPUs (AMD EPYC), summing to 2.5 min.", "r²SCAN single point, 4 runs (36 atoms): from 20 s (40 k-points) to 32 s (48 k-points) on 16 vCPUs, summing to 1.7 min.", "r²SCAN relaxation, 2 runs (36 atoms): 51 s (20 k-points, 5 steps) and 65 s (48 k-points, 6 steps) on 16 vCPUs.", "r²SCAN relaxation (36 atoms, 3 k-points, 5 steps): 27 s on 4 vCPUs (AMD EPYC).", "r²SCANh single point, 2 runs (36 atoms, 3 k-points): 33 to 43 s each on 16 vCPUs (AMD EPYC).", "r²SCANh single point, 2 runs (36 atoms): 46 s (3 k-points, spin-polarised) and 53 s (6 k-points) on 32 vCPUs (AMD EPYC).", "r²SCANh single point (36 atoms, 3 k-points): 3.1 min on 16 vCPUs (AMD EPYC).", "r²SCANh single point, 2 runs (36 atoms): 2.4 min (6 k-points) and 3.0 min (3 k-points, spin-polarised) on 32 vCPUs (AMD EPYC).", "PBEsol+U single point (36 atoms, 4 k-points, spin-polarised): 24 s on 4 vCPUs (AMD EPYC).", "r²SCANh relaxation (36 atoms, 3 k-points, 4 steps): 2.2 min on 16 vCPUs (AMD EPYC).", "r²SCAN single point with band energies, 2 runs (36 atoms, 32 k-points): 19 s (bands at 3 k-points) and 52 s (bands at 39 k-points) on 16 vCPUs.", "r²SCANh single point with band energies, 2 runs (36 atoms, 6 k-points): 55 s (bands at 1 k-point) and 80 s (bands at 3 k-points) on 32 vCPUs.", "Together these used 8.2 vCPU-hours."]}}